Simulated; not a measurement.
{"formula": "YPtSb", "space_group": "F-43m", "property": "point defect", "of": {"defect": "As on Sb's site"}, "method": {"name": "HSE06 supercell at one k-point, with the atoms held where r²SCAN left them after a search in PBEsol, and corrected for its size", "program": "VASP 6.6.1, with our DFT code for the band gap and the permittivities, and pydefect 0.10.1 for the correction", "known_error": "This sort of defect wasn't checked systematically, but donors' levels deeper than 0.1 eV were 0.3 eV from measured ones on average, and anion vacancies' 0.5 eV."}, "notes": ["An electron that might trap itself beside it wasn't sought. Only the nearest neighbours are listed, so longer bonds may be left out.", "The remaining notes are on the crystal's structure and ground state.", "The ground state's two gaps alone don't show whether spin–orbit coupling has inverted the bands.", "With spin–orbit coupling a gap in r²SCAN is usually too narrow, unless the bands are inverted, so it needn't be nearer the real one than the gap without."], "caution": "Some of these results are doubtful; see the notes after them.", "values": {"host_band_gap_eV": 0.79, "stable_charges": [0], "transition_levels": []}, "structure": {"cell": {"a": 6.585}, "sites": [["Y", "4a", 0, 0, 0], ["Pt", "4c", 0.25, 0.25, 0.25], ["Sb", "4b", 0.5, 0.5, 0.5]], "relaxed_in": "r²SCAN", "starting_structure": "a measured one from the Crystallography Open Database"}, "ground_state": {"method": "r²SCAN", "program": "our DFT code", "energy_above_hull_meV_per_atom": 0, "magnetic_order": "none"}, "notes_on_the_results": {"notes": ["Charges from +2 to −2 were calculated, in a supercell of 48 atoms whose images lie 11.4 Å apart. There, at one mean-value k-point, away from Γ, VASP relaxed 13 defect structures with PBEsol, and then, with r²SCAN, the best at each charge that the defect held. A relaxation stops, often at its first step in the second functional, once it is predicted to gain under 4 meV more in the first or 8 meV in the second, and that gain is counted. One that runs out of steps may have up to 50 meV left. The size correction (after Kumagai and Oba) uses a static permittivity of 19.3. Across a direct gap of only 0.46 eV that permittivity may be too large, and so the correction too small.", "VASP then ran HSE06 on one of the defect's structures and on the perfect cell, with the atoms held. Those are the states that were stable in r²SCAN or might become so, and the hybrid hasn't tested any other charge. The valence-band top is the perfect cell's highest level, moved by r²SCAN's step from its k-point to the true top, and the gap of 0.8 eV is HSE06's by our DFT code. These values leave out spin–orbit coupling, which narrows the ground state's gap by 0.21 eV.", "The defect is neutral at every Fermi level, with no level found in the gap. No positive state was found to be stable in the gap. No negative state was found to be stable in the gap.", "Counting from the valence-band top, the study from r²SCAN's energies, in the same gap, has no level in the gap.", "At a charge of 0, it has 4 Pt at 2.85 Å and 6 Y at 3.25 Å, where Sb had 4 Pt at 2.85 Å and 6 Y at 3.29 Å.", "The remaining notes are on the crystal's structure and ground state.", "Without spin–orbit coupling, a narrow gap in r²SCAN of a compound of Sb, Te, Hg or Tl can be too wide as well as too narrow."]}, "run_times": {"this_property": ["Our DFT code, r²SCAN single point (3 atoms, 5×5×5 k-mesh): 6 s on 4 vCPUs (AMD EPYC).", "Our DFT code, HSE06 single point (3 atoms, 6×6×6 k-mesh): 9 s on 16 vCPUs (AMD EPYC).", "Our DFT code, r²SCAN single point with band energies (3 atoms, 7×7×7 k-mesh, bands at 4 k-points): 5 s on 4 vCPUs (AMD EPYC).", "Our DFT code, r²SCAN DFPT Γ-point phonons, permittivity and Born charges with their ground state (3 atoms, 8×8×8 k-mesh, further k-points of its own for the field's response): 38 s on 4 vCPUs (AMD EPYC).", "pydefect, finite-size charge corrections, 12 runs: 2 to 3 s each on 4 vCPUs, summing to 26 s.", "Its runs, timed or not, include those on the perfect crystal, and the semilocal search for the defect's structures."]}}